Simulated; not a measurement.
{"formula": "CaCu2S2", "space_group": "P-3m1", "property": "point defect", "of": {"defect": "Co on Cu's site"}, "method": {"name": "DD-RSH-CAM supercell at one k-point, with the atoms held where r²SCAN left them after a search in PBEsol, and corrected for its size", "program": "VASP 6.6.1, with our DFT code for the band gap and the permittivities, and pydefect 0.10.1 for the correction", "known_error": "Only four levels of V to Ni in semiconductors were checked, which were 0.5 eV from measured ones on average and up to 1.2."}, "notes": ["Charges from +4 to −2 were calculated, in a supercell of 60 atoms whose images lie 10.1 Å apart. There, at one mean-value k-point, away from Γ, VASP relaxed 35 defect structures with PBEsol, and then, with r²SCAN, the best at each charge that the defect held. A relaxation stops, often at its first step in the second functional, once it is predicted to gain under 4 meV more in the first or 8 meV in the second, and that gain is counted. One that runs out of steps may have up to 50 meV left. The size correction (after Kumagai and Oba) uses a static permittivity of 12.3 to 13.0 by axis.", "VASP then ran DD-RSH-CAM on six of the defect's structures and on the perfect cell, with the atoms held. Those are the states that were stable in r²SCAN or might become so, with any other spin that lay lowest in PBEsol but that neither of the two could hold, and the hybrid hasn't tested any other charge. The valence-band top is the perfect cell's highest level, moved by r²SCAN's step from its k-point to the true top, and the gap of 3.0 eV is DD-RSH-CAM's by our DFT code. DD-RSH-CAM's share of exact exchange falls from 100% at short range to 14% at long range, which is the inverse of the crystal's electronic permittivity, and is half way between at 0.4 Å. In our tests DD-RSH-CAM gives Cu₂O its measured gap, but makes those of CuCl, CuBr and CuI 0.5 to 0.8 eV too wide.", "Where Co has a partly filled d or f shell, its levels are less sure, since its structures and spins come from semilocal functionals, and a hybrid too can misplace such a shell.", "Only the nearest neighbours are listed, so longer bonds may be left out.", "The remaining notes are on the crystal's structure and ground state.", "r²SCAN puts Cu's and Ag's filled d levels too high, so such a compound's gap is typically 0.6 to 1.1 eV too narrow, and can close."], "caution": "The crystal's structure or ground state is in some doubt; see the notes after the results.", "structure": {"cell": {"a": 3.894, "c": 6.506}, "sites": [["Ca", "1a", 0, 0, 0], ["Cu", "2d", "1/3", "2/3", 0.3744], ["S", "2d", "1/3", "2/3", 0.7412]], "relaxed_in": "r²SCAN", "starting_structure": "a measured one from the Crystallography Open Database"}, "values": {"host_band_gap_eV": 2.95, "stable_charges": [1, 0], "transition_levels": [{"charges": "+1/0", "above_valence_band_eV": 1.95, "below_conduction_band_eV": 1.0}]}, "ground_state": {"method": "r²SCAN", "program": "our DFT code", "energy_above_hull_meV_per_atom": 17, "magnetic_order": "none"}, "notes_on_the_results": {"notes": ["As the Fermi level rises through the gap, the defect's charge goes from +1 to 0. (+1/0) lies 1.95 eV above the valence-band top and 1.00 eV below the conduction-band bottom. No negative state was found to be stable in the gap.", "Counting from the valence-band top, the study from r²SCAN's energies, in HSE06's gap of 2.4 eV, has (+1/0) at 0.80 eV. That puts (+1/0) 1.62 eV below HSE06's conduction-band bottom.", "At a charge of +1, with three unpaired electrons and 95% of the atoms' spin on one Co, it has 4 S at 2.30 to 2.33 Å and 3 Cu at 2.85 Å, where Cu had 4 S at 2.37 Å and 3 Cu at 2.78 Å. At a charge of 0, with two unpaired electrons and 98% of the atoms' spin on one Co, it has 4 S at 2.37 Å and 3 Cu at 2.78 to 2.81 Å, where Cu had 4 S at 2.37 Å and 3 Cu at 2.78 Å.", "In DD-RSH-CAM some of the charge is in a band at a charge of +4 and +2, so those are left out.", "The remaining notes are on the crystal's structure and ground state.", "Only estimates put some other structures of this formula higher, so one may still be lower. They rest partly on a stored DFT result in our DFT code's r²SCAN+rVV10, shifted by a fit to the scale of our DFT code's r²SCAN, and partly on a structure that a learned potential relaxed, and DFT didn't."]}, "run_times": {"this_property": ["Our DFT code, r²SCAN DFPT permittivity and Born charges with their ground state (5 atoms, 196 k-points, further k-points of its own for the field's response): 44 s on 4 vCPUs (AMD EPYC).", "Our DFT code, RPA@r²SCAN dielectric matrix at one q-point with its ground state (5 atoms, 9 k-points, 767 empty bands, 150 eV screening cutoff): 8 s on 4 vCPUs (AMD EPYC).", "Our DFT code, DD-RSH-CAM single point (5 atoms, 144 k-points): 17 s on 16 vCPUs (AMD EPYC).", "Our DFT code, DD-RSH-CAM's screened stand-in single point with band energies (5 atoms, 144 k-points, bands at 2 k-points): 25 s on 16 vCPUs (AMD EPYC).", "Our DFT code, r²SCAN single point (5 atoms, 144 k-points): 5 s on 4 vCPUs (AMD EPYC).", "Our DFT code, HSE06 single point with band energies (5 atoms, 144 k-points, bands at 2 k-points): 21 s on 16 vCPUs (AMD EPYC).", "Our DFT code, r²SCAN single point with band energies (5 atoms, 243 k-points, bands at 4 k-points): 5 s on 4 vCPUs (AMD EPYC).", "Our DFT code, r²SCAN DFPT Γ-point phonons, permittivity and Born charges with their ground state (5 atoms, 196 k-points, further k-points of its own for the field's response): 46 s on 4 vCPUs (AMD EPYC).", "pydefect, finite-size charge corrections, 40 runs: 2 to 3 s each on 4 vCPUs, summing to 87 s.", "Its runs, timed or not, include those on the perfect crystal, and the semilocal search for the defect's structures."]}}